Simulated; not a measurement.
{"formula": "C6H4Cu2N4S2", "space_group": "P2_1/c", "property": "Seebeck coefficient against doping and temperature", "of": {"carriers": "electrons"}, "method": {"name": "Boltzmann equation at a constant relaxation time, on r²SCAN's bands with spin–orbit coupling and without rVV10", "program": "The DFT code and BoltzTraP2 26.3.1", "known_error": "In our only tests with gaps over 1 eV in r²SCAN, on three oxides and TiCoSb, whose gaps reach 2.2 eV, it fell short of all 14 measured coefficients, typically by a third. Our checks add no k-points between the lines that a note describes, so a value can occasionally be off by several times what they show, above all where many bands cross near an edge, as in a supercell."}, "notes": ["Each mass is that of one parabolic band with as many electrons and the same conductivity or Seebeck coefficient. Those are of the electrons alone, and count the undoped crystal's own among them.", "While one sign of carrier conducts, the coefficient depends on how the relaxation time changes with energy, and not on its length. The second set of values has scattering in proportion to the density of states, which in doped crystals missed measurements by more, nearly always falling short, and sometimes had the wrong sign.", "The highest power factor is sought among the dopings of 10¹⁷ to 10²¹ per cm³ that give the coefficient the carriers' own sign, and leave the Fermi level within 0.5 eV of the gap.", "Doping only moves the Fermi level in the static crystal's bands, which is crude at 10²¹ per cm³. Phonon drag and polarons are left out, and whether the crystal can be so doped or so heated isn't calculated.", "The remaining notes are on the crystal's structure and ground state.", "r²SCAN+rVV10 puts Cu's and Ag's filled d levels too high, so such a compound's gap is typically 0.6 to 1.1 eV too narrow, and can close."], "caution": "Some of these results are doubtful; see the notes after them.", "values": {"net_doping_per_cm3": [1e+18, 1e+19, 1e+20, 1e+21], "seebeck_coefficient_microvolt_per_K": {"300 K": [-730, -531, -332, -131], "600 K": [-753, -562, -363, -157], "900 K": [268, -446, -370, -165]}, "seebeck_coefficient_with_scattering_by_density_of_states_microvolt_per_K": {"300 K": [-731, -533, -335, -142], "600 K": [-750, -568, -369, -164], "900 K": [411, -366, -373, -168]}, "seebeck_coefficient_by_axis_microvolt_per_K": {"best conducting": {"300 K": [-736, -537, -338, -136], "600 K": [-758, -565, -366, -160], "900 K": [178, -476, -372, -166]}, "second": {"300 K": [null, null, null, null], "600 K": [null, null, null, null], "900 K": [654, 29, null, null]}, "third": {"300 K": [-694, -496, -297, -96], "600 K": [-694, -546, -348, -149], "900 K": [null, null, -361, -171]}}, "conductivity_over_relaxation_time_1e18_per_ohm_m_s": {"300 K": [0.0054, 0.054, 0.53, 4.9], "600 K": [0.0041, 0.041, 0.41, 3.7], "900 K": [0.021, 0.036, 0.32, 2.9]}, "conductivity_over_relaxation_time_by_axis_1e18_per_ohm_m_s": {"best conducting": {"300 K": [0.014, 0.14, 1.4, 13], "600 K": [0.011, 0.11, 1.1, 10], "900 K": [0.048, 0.096, 0.87, 7.9]}, "second": {"300 K": [null, null, null, null], "600 K": [null, null, null, null], "900 K": [0.012, 0.006, null, null]}, "third": {"300 K": [0.00075, 0.0075, 0.073, 0.54], "600 K": [0.00048, 0.0046, 0.045, 0.38], "900 K": [null, null, 0.035, 0.3]}}, "undoped_seebeck_coefficient_microvolt_per_K": {"600 K": 509, "900 K": 417}, "undoped_seebeck_coefficient_with_scattering_by_density_of_states_microvolt_per_K": {"600 K": 726, "900 K": 506}, "undoped_seebeck_coefficient_by_axis_microvolt_per_K": {"best conducting": {"600 K": 392, "900 K": 348}, "second": {"600 K": 926, "900 K": 668}, "third": {"600 K": null, "900 K": null}}, "undoped_conductivity_over_relaxation_time_1e18_per_ohm_m_s": {"600 K": 0.00055, "900 K": 0.024}, "undoped_conductivity_over_relaxation_time_by_axis_1e18_per_ohm_m_s": {"best conducting": {"600 K": 0.0012, "900 K": 0.053}, "second": {"600 K": 0.00036, "900 K": 0.016}, "third": {"600 K": null, "900 K": null}}, "undoped_carriers_of_each_sign_per_cm3": {"600 K": 3.4e+16, "900 K": 1.6e+18}, "fermi_level_above_the_conduction_band_bottom_eV": {"300 K": [-0.17, -0.11, -0.05, 0.03], "600 K": [-0.38, -0.26, -0.14, 0.0], "900 K": [-0.54, -0.42, -0.24, -0.04]}, "conductivity_mass_in_electron_masses": {"300 K": [5.2, 5.2, 5.3, 5.8], "600 K": [6.8, 6.8, 6.9, 7.6], "900 K": [8.8, 8.8, 8.9, 9.8]}, "seebeck_mass_in_electron_masses": {"300 K": [6.2, 6.2, 6.1, 5.1], "600 K": [4.0, 3.9, 3.9, 3.3], "900 K": [2.8, 2.8, 2.8, 2.3]}, "highest_power_factor_over_relaxation_time_1e10_W_per_m_K2_s": {"300 K": 9.5, "600 K": 9.8, "900 K": 8.2}, "doping_at_that_power_factor_per_cm3": {"300 K": 5e+20, "600 K": 7e+20, "900 K": 7e+20}, "seebeck_coefficient_at_that_power_factor_microvolt_per_K": {"300 K": -186, "600 K": -196, "900 K": -201}, "gap_of_these_bands_eV": 1.04}, "structure": {"cell": {"a": 5.729, "b": 13.639, "c": 6.394, "beta": 113.13}, "sites": [["Cu", "4e", 0.1814, 0.1785, 0.1295], ["C", "4e", 0.2498, 0.5034, 0.8814], ["C", "4e", 0.3729, 0.5753, 0.0383], ["C", "4e", 0.3979, 0.6705, 0.5586], ["N", "4e", 0.1757, 0.6681, 0.4734], ["N", "4e", 0.3751, 0.0725, 0.3419], ["H", "4e", 0.0464, 0.5064, 0.7845], ["H", "4e", 0.2692, 0.6365, 0.0685], ["S", "4e", 0.29, 0.1734, 0.8188]], "relaxed_in": "r²SCAN+rVV10", "starting_structure": "a measured one from the Crystallography Open Database"}, "ground_state": {"method": "r²SCAN+rVV10", "program": "dft", "energy_above_hull_meV_per_atom": 268, "magnetic_order": "none"}, "notes_on_the_results": {"notes": ["The undoped crystal's own electrons and holes change the coefficient by 10 μV/K or more up to 10¹⁹ per cm³ at 900 K, and the second set's often at heavier doping and lower temperature too. Those values, of which some even have their sign reversed, hang on the gap, and on giving electrons and holes the same relaxation time. r²SCAN usually makes a gap too narrow. HSE06 gives these bands a gap of 2.05 eV.", "The electrons are so heavy that they may hop rather than move in bands, which the calculation assumes.", "The bands have a gap of 1.04 eV, against a gap of 1.05 eV without spin–orbit coupling.", "The sums count the calculated bands' states within 1.2 eV of the band edges, with BoltzTraP2's limit on the Fermi function's argument (fd._FD_XMAX) set to 60. For the second set, our script finds the mean squared velocity at each energy in bins of 0.005 meV, on up to eight randomly shifted k-meshes.", "BoltzTraP2 interpolated the bands from 495 k-points that symmetry leaves distinct, and misses further points near the edges by about 1 meV. The crystal's lattice planes lie up to 13.6 Å apart, so each k-point near a band edge was put on a line of 16 across the zone, at right angles to those planes. As a check, the sums were repeated with lines of half as many, and with a Fourier series that is smoother from one line to the next, each time with other random shifts. That changes the given tables of Seebeck coefficients and conductivities by 5% or less, with a coefficient's size taken as at least 86 μV/K and at most 500. Any that it changes by over 5%, or doesn't give, is null, as is an axis's coefficient wherever its conductivity is. So is any mass or power factor that rests on one, or itself changes by over 10%, or whose best doping isn't settled.", "The undoped values hang on the gap, and the coefficient above all on the assumption that electrons and holes have the same relaxation time. At 600 K they hold only for a perfect crystal, since a real one's defects can outnumber so few carriers. At 300 K so few carriers cross the gap that they aren't given.", "The values without an axis are for grains of all orientations side by side. In so low a symmetry the axes are the conductivity's principal ones, which are found anew at each doping and temperature. It can conduct under 5% as well along the second and along the third as it does at best, so the coefficient there is of little use, and a few carriers of the other sign can set it."]}, "run_times": {"this_property": ["r²SCAN single point (36 atoms, 24 k-points): 18 s on 4 vCPUs (AMD EPYC).", "r²SCAN single point (36 atoms, 96 k-points): 13 s on 16 vCPUs (AMD EPYC).", "r²SCAN single point with band energies, 3 runs (36 atoms, 24 k-points): from 8 s (bands at 14 k-points) to 21 s (bands at 94 k-points) on 16 vCPUs (AMD EPYC), summing to 40 s.", "r²SCAN+SOC single point with band energies, 2 runs (36 atoms, 24 k-points): 51 s (bands at 38 k-points) and 1.7 min (bands at 106 k-points) on 16 vCPUs (Intel Xeon).", "r²SCAN+SOC single point with band energies, 2 runs (36 atoms, 24 k-points): 4.7 min (bands at 195 k-points) and 5.6 min (bands at 194 k-points) on 16 vCPUs (Intel Xeon).", "BoltzTraP2, band interpolation and Boltzmann transport, 3 runs (36 atoms, 16 bands): from 9 s (275 irreducible k-points) to 17 s (495 irreducible k-points) on 4 vCPUs (Intel Xeon), summing to 41 s.", "Together these used 3.7 vCPU-hours."]}}